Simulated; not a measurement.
{"formula": "Ca2H3Br", "space_group": "P-3m1", "property": "spin–orbit splittings at the band edges", "method": {"name": "r²SCAN with spin–orbit coupling", "program": "dft", "known_error": "In our tests on 11 semiconductors with no atom heavier than tellurium, r²SCAN's split-off energies were typically 5% under the measured ones (in Carrier and Wei, arXiv:cond-mat/0403409), while its gaps are usually too narrow, and its spin splittings have had only one test against measurement (Sakano et al., arXiv:1205.3005)."}, "notes": ["The bands, and so the gap, were made self-consistent with spin–orbit coupling, with no atom moved.", "The crystal has an inversion, which with time reversal keeps every level twofold, so no band's spins are split.", "Coordinates of k are in the reciprocal axes of the conventional cell.", "The remaining notes are on the crystal's structure and ground state.", "The gap in r²SCAN is typically 20 to 30% too narrow, by our tests."], "values": {"r²SCAN_gap_without_the_coupling_eV": 2.1, "r²SCAN_gap_with_the_coupling_eV": 2.1, "valence_top_at": "A", "conduction_bottom_at": "near k = (0.17, 0.17, 0.5)", "valence_spin_splitting_meV": 0, "valence_spin_splitting_coefficient_α_eV_Å": 0, "conduction_spin_splitting_meV": 0, "conduction_spin_splitting_coefficient_α_eV_Å": 0}, "structure": {"cell": {"a": 3.894, "c": 6.855}, "sites": [["Ca", "2d", "1/3", "2/3", 0.185], ["H", "1a", 0, 0, 0], ["H", "2d", "1/3", "2/3", 0.8512], ["Br", "1b", 0, 0, 0.5]], "relaxed_in": "r²SCAN", "starting_structure": "a calculated one from the Materials Project"}, "ground_state": {"method": "r²SCAN", "program": "dft", "energy_above_hull_meV_per_atom": 14, "magnetic_order": "none"}, "notes_on_the_results": {"notes": ["Without the coupling, neither edge is a threefold level that lies clear of the other bands, so no split-off energy is given."]}, "run_times": {"this_property": ["r²SCAN+SOC single point with band energies (6 atoms, 144 k-points, with a search for the band edges over many further k-points): 5 s on 16 vCPUs (AMD EPYC)."]}}